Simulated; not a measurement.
{"material": "amorphous Zn₇₂Si₂₈ oxide", "family": "amorphous oxide semiconductors", "design": {"base": "Zn", "second": "Si", "second_percent": 28, "third": null, "third_percent": 0, "fourth": null, "fourth_percent": 0}, "nominal_atomic_percent": {"O": 56.14, "Si": 12.28, "Zn": 31.58}, "method": "One cell of this glass, which learned potentials quenched from the melt and DFT then relaxed. One cell's values scatter about the glass's. Springs kept the hot anions from pairing. So fast a quench leaves more disorder than a real glass has, and the composition may really crystallise or unmix. VASP then calculated the cells in r²SCAN+rVV10 at one k-point, without spin. A cell counts as relaxed if no force is over 0.15 eV/Å. A learned potential proposes how the ions follow a strain or a field, and directions in which it slides are pinned. That can leave one cell's modulus a fifth too high. The moduli are Voigt's averages, an upper bound. Neighbours are counted within 1.32 times the cation's usual distance to its three nearest anions, and their means are over the cations. The mean bond length averages each kind of bond's median. The formation energy is from the elements' crystals and molecules, whose runs had their own cutoff and k-meshes, with no correction. The electrons' responses are plain r²SCAN's. The spectrum is of independent electrons on a finer mesh, with the empty bands raised by HSE06's shift. Tauc's line is fitted where α is 30,000 to 200,000 per cm, and no gap is given where it ends well below the cells' lowest transitions. The index is at 633 nm, from ε∞ in a finite field, with that spectrum's dispersion.", "check_against_measurements": {"summary": "Against measurements on dense films and bulk glasses of oxides and oxynitrides, this method's mean error, and its root-mean-square error in a change, were: density 1% low and 5% (45 cases); Young's modulus 18% low and 21% (29 cases); index 1% high and 3% (34 cases); dielectric constant κ 3% low and 37% (76 cases); Tauc gap 13% low and 23% (31 cases, and 1 with no value). Over amorphous materials of all sorts, they were 1% high and 2% for 50 bond lengths, and 1% high and 13% for 53 coordination numbers. No formation energy or thermal conductivity was compared.", "properties": {"density": {"bar": "met", "least_change_taken_as_resolved": "12%"}, "Young's modulus": {"bar": "missed, with an error in a change of 21% (23% among films), against a bar of 11% and 64% for predicting no change", "least_change_taken_as_resolved": "26%"}, "refractive index": {"bar": "missed, with an error in a change of 4.1% among films, against a bar of 3.5% and 19% for predicting no change", "least_change_taken_as_resolved": "7%"}, "dielectric constant κ": {"bar": "missed, with an error in a change of 37% (45% among films), against a bar of 15% and 90% for predicting no change", "least_change_taken_as_resolved": "57%"}, "mean bond length": {"bar": "missed, with an error in a change of 2.7% among films, against a bar of 2% and 22% for predicting no change", "least_change_taken_as_resolved": "4%"}, "mean coordination number": {"bar": "missed, with an error in a change of 13% (15% among films), against a bar of 10% and 69% for predicting no change", "least_change_taken_as_resolved": "17%"}}}, "atoms_in_the_cell": {"O": 55, "Si": 12, "Zn": 31}, "density_g_per_cm3": 4.321, "youngs_modulus_gpa": 85.374, "mean_coordination": 4.233, "mean_bond_length_angstrom": 1.899, "formation_energy_ev_per_atom": -2.065, "bulk_modulus_gpa": 69.134, "shear_modulus_gpa": 32.984, "failures": [], "structure_from_the_learned_potential": {"cubic_cell_side_angstrom": 10.804, "positions_angstrom": {"O": [[1.137, 7.487, 4.012], [2.066, 0.041, 6.403], [0.671, 0.615, 3.2], [1.364, 8.665, 1.832], [7.075, 6.348, 5.777], [6.214, 3.929, 6.324], [8.033, 2.193, 7.009], [7.43, 6.47, 10.699], [5.306, 0.661, 5.926], [0.104, 4.489, 7.96], [8.512, 0.266, 4.611], [5.324, 8.535, 4.904], [5.097, 6.248, 7.52], [3.262, 2.904, 5.879], [9.784, 4.438, 0.681], [6.562, 9.854, 2.981], [1.42, 2.498, 8.76], [9.1, 10.562, 7.857], [1.256, 8.953, 8.147], [8.589, 9.66, 0.011], [3.648, 2.219, 10.547], [6.382, 7.107, 2.923], [10.371, 9.497, 5.374], [0.575, 1.905, 0.98], [3.812, 4.859, 2.085], [9.599, 9.424, 2.718], [5.881, 1.224, 9.268], [6.112, 2.188, 3.617], [9.331, 7.655, 8.422], [9.235, 1.804, 9.622], [3.072, 0.167, 8.751], [3.499, 7.407, 2.677], [9.174, 6.267, 2.954], [1.327, 4.743, 10.295], [2.921, 7.255, 10.214], [3.886, 9.214, 7.168], [0.051, 2.063, 6.365], [2.795, 4.725, 8.147], [10.606, 6.991, 0.114], [10.655, 3.139, 3.287], [7.391, 4.117, 2.273], [2.725, 9.598, 4.017], [8.114, 1.598, 1.774], [5.605, 3.873, 9.649], [2.378, 2.659, 2.813], [8.812, 4.215, 5.433], [1.272, 4.959, 4.88], [1.11, 5.68, 1.841], [8.036, 8.446, 4.564], [4.572, 5.533, 5.117], [5.729, 2.37, 1.031], [2.343, 6.807, 6.273], [10.371, 6.676, 5.963], [0.779, 10.31, 10.513], [8.134, 4.68, 7.983]], "Si": [[6.874, 2.587, 2.21], [5.243, 2.436, 10.214], [5.803, 5.554, 6.214], [2.473, 9.89, 7.682], [9.162, 9.609, 4.284], [1.05, 6.553, 5.35], [1.457, 4.144, 8.803], [0.236, 5.441, 0.48], [0.877, 2.084, 2.567], [7.848, 3.76, 6.662], [2.285, 8.327, 3.126], [6.525, 8.439, 3.83]], "Zn": [[10.641, 3.578, 5.228], [2.969, 4.761, 6.176], [1.3, 8.373, 10.137], [7.548, 6.109, 1.721], [1.136, 10.511, 4.787], [7.715, 1.037, 8.63], [1.972, 1.135, 10.148], [3.745, 3.026, 1.501], [9.357, 0.835, 6.253], [1.979, 1.937, 6.862], [10.147, 2.64, 8.174], [9.527, 2.472, 0.562], [3.02, 6.353, 1.044], [2.076, 4.59, 3.13], [9.322, 4.351, 2.667], [4.814, 0.426, 7.838], [7.019, 5.093, 9.529], [8.715, 6.342, 4.864], [9.673, 5.968, 7.775], [8.666, 7.839, 10.178], [4.163, 7.555, 6.213], [5.002, 2.561, 5.288], [9.846, 10.624, 9.687], [10.525, 7.485, 2.25], [7.943, 10.348, 1.629], [3.706, 6.276, 8.852], [4.811, 6.048, 3.255], [0.308, 10.316, 1.595], [6.623, 0.482, 4.407], [4.128, 10.088, 5.228], [10.152, 8.908, 7.306]]}}, "structure_relaxed_by_dft": {"cubic_cell_side_angstrom": 10.762, "positions_angstrom": {"O": [[1.181, 7.49, 4.016], [2.098, 0.009, 6.363], [0.627, 0.615, 3.176], [1.371, 8.629, 1.804], [7.076, 6.334, 5.776], [6.198, 3.914, 6.289], [7.981, 2.134, 6.916], [7.34, 6.445, 10.641], [5.292, 0.654, 5.928], [0.158, 4.483, 7.893], [8.512, 0.294, 4.539], [5.286, 8.523, 4.897], [5.13, 6.232, 7.533], [3.232, 2.887, 5.833], [9.715, 4.434, 0.685], [6.511, 9.838, 2.967], [1.417, 2.481, 8.739], [9.052, 10.501, 7.8], [1.204, 8.897, 8.107], [8.464, 9.666, 10.728], [3.625, 2.193, 10.513], [6.366, 7.083, 2.919], [10.335, 9.453, 5.329], [0.592, 1.934, 0.96], [3.812, 4.834, 2.077], [9.547, 9.355, 2.667], [5.849, 1.16, 9.244], [6.074, 2.177, 3.611], [9.202, 7.6, 8.364], [9.184, 1.804, 9.564], [3.008, 0.16, 8.747], [3.52, 7.387, 2.66], [9.145, 6.25, 2.948], [1.319, 4.722, 10.265], [2.909, 7.24, 10.17], [3.891, 9.171, 7.215], [0.077, 2.044, 6.347], [2.843, 4.684, 8.144], [10.546, 6.97, 0.097], [10.639, 3.155, 3.277], [7.339, 4.121, 2.29], [2.737, 9.62, 3.944], [8.094, 1.608, 1.779], [5.601, 3.817, 9.579], [2.39, 2.626, 2.833], [8.796, 4.181, 5.377], [1.293, 4.97, 4.88], [1.102, 5.673, 1.841], [7.991, 8.442, 4.554], [4.559, 5.537, 5.129], [5.714, 2.347, 1.025], [2.349, 6.813, 6.304], [10.342, 6.688, 5.956], [0.732, 10.261, 10.475], [8.146, 4.589, 7.949]], "Si": [[6.839, 2.584, 2.213], [5.218, 2.392, 10.168], [5.806, 5.54, 6.214], [2.443, 9.826, 7.677], [9.131, 9.578, 4.235], [1.071, 6.561, 5.355], [1.484, 4.124, 8.777], [0.221, 5.426, 0.481], [0.881, 2.083, 2.555], [7.83, 3.711, 6.604], [2.306, 8.316, 3.094], [6.484, 8.422, 3.816]], "Zn": [[10.646, 3.576, 5.23], [2.975, 4.742, 6.177], [1.263, 8.323, 10.11], [7.524, 6.094, 1.702], [1.135, 10.48, 4.758], [7.666, 1.033, 8.571], [1.928, 1.136, 10.155], [3.736, 3.0, 1.506], [9.35, 0.814, 6.204], [2.005, 1.903, 6.868], [10.123, 2.629, 8.137], [9.478, 2.478, 0.542], [3.023, 6.328, 1.033], [2.075, 4.575, 3.128], [9.264, 4.327, 2.7], [4.789, 0.32, 7.844], [6.997, 5.054, 9.464], [8.697, 6.346, 4.846], [9.652, 5.923, 7.766], [8.529, 7.848, 10.105], [4.167, 7.544, 6.196], [4.975, 2.548, 5.265], [9.792, 10.572, 9.618], [10.488, 7.457, 2.228], [7.862, 10.334, 1.602], [3.718, 6.27, 8.827], [4.806, 6.014, 3.256], [0.284, 10.266, 1.584], [6.616, 0.489, 4.436], [4.084, 10.092, 5.208], [10.073, 8.823, 7.241]]}}, "run_times": ["melt and quench on the learned potential PET-MAD-S 1.6 (with VASP's single points, to correct its pressure), 6 runs (98 atoms): 1,874 to 4,001 s each on 16 vCPUs (AMD EPYC, Intel Xeon).", "r²SCAN+rVV10 relaxation in VASP, 6 runs (98 atoms): 476 to 3,653 s each on 16 vCPUs (AMD EPYC, Intel Xeon).", "r²SCAN response to a field in VASP, 4 runs (98 atoms): 990 to 1,959 s each on 16 vCPUs (AMD EPYC, Intel Xeon).", "r²SCAN+rVV10 force constants in VASP, 4 runs (98 atoms): 612 to 1,071 s each on 16 vCPUs (AMD EPYC, Intel Xeon).", "r²SCAN+rVV10 elastic constants in VASP, 6 runs (98 atoms): 1,049 to 3,319 s each on 16 vCPUs (AMD EPYC, Intel Xeon).", "HSE06 levels in VASP, 4 runs (98 atoms): 133 to 239 s each on 16 vCPUs (AMD EPYC, Intel Xeon).", "r²SCAN optical spectrum in VASP, 4 runs (98 atoms): 945 to 1,670 s each on 16 vCPUs (AMD EPYC)."]}